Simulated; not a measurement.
{"formula": "Na5HgS3", "space_group": "C2/c", "property": "relaxed structure and formation energy", "method": {"name": "r²SCAN", "program": "dft", "known_error": "On compounds other than oxides and halides in our tests, it missed measured formation enthalpies by 0.06 eV per atom and volumes by 1.6% on average. Its competing phases and elements may have used any of our builds. Put on one zero, their energies agreed within 0.13 meV per atom in nine of ten, but about one magnetic run in fifty ended in another state."}, "notes": ["A learned potential took the relaxation's first steps, and DFT finished it. No distortion of lower symmetry was looked for, except any that an order of spins or orbitals brings, so the crystal may be unstable against one.", "The values with spin–orbit coupling rest on a further run, with no atom moved. All the others leave it out.", "The hull is built from a list of measured and predicted phases of these elements, in the same method. Most of those were relaxed by a learned potential and then loosely by DFT, which in a few left the potential's cell as it was.", "A label such as Na1 counts that element's sites, in the structure's order.", "Our list of phases has no other structure of this formula, so none was compared."], "caution": "Some of these results are doubtful; see the notes after them.", "structure": {"cell": {"a": 14.707, "b": 6.562, "c": 9.273, "beta": 108.42}, "sites": [["Na", "4e", 0, 0.2626, 0.25], ["Na", "8f", 0.165, 0.2576, 0.5896], ["Na", "8f", 0.1654, 0.2487, 0.076], ["Hg", "4e", 0, 0.7702, 0.25], ["S", "4a", 0, 0, 0], ["S", "8f", 0.1716, 0.4877, 0.3363]], "relaxed_in": "r²SCAN", "before_relaxation": {"source": "a calculated one from the Alexandria database", "space_group": "C2/c", "cell": {"a": 14.838, "b": 6.617, "c": 9.366, "beta": 108.44}, "sites": [["Na", "4e", 0, 0.2655, 0.25], ["Na", "8f", 0.1654, 0.2578, 0.5889], ["Na", "8f", 0.166, 0.249, 0.0769], ["Hg", "4e", 0, 0.7747, 0.25], ["S", "4a", 0, 0, 0], ["S", "8f", 0.1716, 0.4886, 0.336]]}}, "values": {"formation_energy_eV_per_atom": -1.037, "energy_above_hull_meV_per_atom": 70, "cohesive_energy_eV_per_atom": 2.67, "band_gap_eV": 0.0, "states_at_fermi_level_per_eV_per_atom": 0.05, "unenhanced_sommerfeld_coefficient_mJ_per_K2_per_mol_of_atoms": 0.12, "density_g_per_cm3": 3.22, "volume_Å3_per_atom": 23.59, "magnetic_order": "none", "formation_energy_with_spin_orbit_eV_per_atom": -1.036, "band_gap_with_spin_orbit_eV": 0.0, "states_at_fermi_level_with_spin_orbit_per_eV_per_atom": 0.05, "dimensions_of_bonding": 3, "is_polar": false, "nearest_neighbours_Å": {"Hg–S": 2.77, "Na–S": 2.79}, "neighbours": {"Na1": "4 S (2 at 2.81 and 2 at 2.89 Å), 2 Hg at 3.23 and 3.33 Å and 4 Na (2 at 3.31 and 2 at 3.32 Å) [NaS₄ tetrahedron, angles 107 to 117°]", "Na2": "4 S at 2.79 to 2.86 Å, 1 Hg at 3.23 Å and 5 Na at 3.24 to 3.41 Å [NaS₄ tetrahedron, angles 105 to 113°]", "Na3": "4 S at 2.83 to 2.86 Å, 5 Na at 3.22 to 3.32 Å and 1 Hg at 3.23 Å [NaS₄ tetrahedron, angles 107 to 113°]", "Hg": "4 S (2 at 2.77 and 2 at 3.03 Å) and 6 Na (5 at 3.23 and 1 at 3.33 Å) [HgS₄ tetrahedron, angles 104 to 114°]", "S1": "2 Hg at 2.77 Å and 6 Na (2 at 2.83, 2 at 2.86 and 2 at 2.89 Å) [SHg₂Na₆ cube]", "S2": "7 Na at 2.79 to 2.86 Å and 1 Hg at 3.03 Å [SNa₇Hg cube]"}, "lowest_mixture_of_other_formulas": [{"formula": "Na2S", "space_group": "Fm-3m", "share_of_atoms": 0.667, "formation_energy_eV_per_atom": -1.274, "structure_is_from": "the Materials Project"}, {"formula": "Na2HgS2", "space_group": "Pbca", "share_of_atoms": 0.278, "formation_energy_eV_per_atom": -0.93, "structure_is_from": "the Materials Project"}, {"formula": "Hg", "share_of_atoms": 0.056}], "energy_above_that_mixture_meV_per_atom": 70}, "notes_on_the_results": {"notes": ["The states at the Fermi level are averaged over about 0.1 eV. Its bands overlap so little that this average may be what gives it most of them, so they and the Sommerfeld coefficient are only rough.", "Through its 4 S, Na1 shares edges with 4 Na and 2 Hg, and corners with 14 Na (Na–S–Na 106 to 180°) and 2 Hg. Through their 4 S, Na2 and Na3 each share edges with 5 Na and 1 Hg, and corners with 13 Na (Na–S–Na 106 to 180°) and 3 Hg. Through its 4 S, Hg shares edges with 6 Na, and corners with 14 Na and 2 Hg (Hg–S–Hg 180°).", "The formation energy is relative to bcc Na, solid Hg and orthorhombic S₈.", "No moments survive from a start with parallel spins.", "It has no gap, as the valence and conduction bands overlap, by at least 0.13 eV.", "With spin–orbit coupling it has no gap, as the valence and conduction bands overlap by at least 0.12 eV. Without it there is none, as they overlap by at least 0.13 eV. The two overlaps come from different k-points, so a change in them needn't all be the coupling's.", "Its bands, in r²SCAN, touch or overlap only slightly, and that functional can close a real gap."]}, "run_times": {"relaxation_and_ground_state": ["The learned potential PET-MAD, first guess at the structure, which DFT may not use (18 atoms): 13 s on 4 vCPUs (AMD EPYC).", "r²SCAN single point (18 atoms, 30 k-points, spin-polarised): 28 s on 4 vCPUs (Intel Xeon).", "r²SCAN single point, 3 runs (18 atoms): from 7 s (72 k-points, light settings) to 18 s (240 k-points) on 16 vCPUs (Intel Xeon), summing to 41 s.", "r²SCAN relaxation (18 atoms, 108 k-points, 4 steps): 18 s on 16 vCPUs (Intel Xeon).", "r²SCAN single point with band energies, 2 runs (18 atoms, 120 k-points): 12 s (bands at 29 k-points) and 30 s (bands at 154 k-points) on 16 vCPUs (Intel Xeon).", "r²SCAN single point with density of states (18 atoms, 50 k-points, 400-point k-mesh for the density of states): 19 s on 16 vCPUs (Intel Xeon).", "r²SCAN+SOC single point with density of states (18 atoms, 50 k-points, 400-point k-mesh for the density of states): 62 s on 16 vCPUs (Intel Xeon).", "r²SCAN+SOC single point with band energies (18 atoms, 50 k-points, bands at 11 k-points): 18 s on 16 vCPUs (Intel Xeon).", "Together these used 56 vCPU-minutes."]}}